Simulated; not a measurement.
{"material": "Ho on β-Ga₂O₃(001)", "family": "contacts to zinc oxide and gallium oxide", "design": {"semiconductor": "beta-Ga2O3", "face": "(001)", "contact": "Ho"}, "name": "Ho on β-Ga₂O₃(001)", "semiconductor": "beta-Ga2O3", "semiconductor_face": "(001)", "contact": "Ho", "contact_structure": "hcp", "contact_space_group": "P6_3/mmc", "spin": "none, so any magnetic order is left out", "terminating_element": null, "segregated_element": null, "method": "Periodic cells of alternating semiconductor and contact, each with two interfaces and its own orientation of the contact, which takes the strain. The learned potential PET-MAD chose each cell's endings and arrangement. The DFT code then relaxed all but the semiconductor's middle in r²SCAN (PAW, 480 eV). That build's own runs of the bulk crystals set its energies and levels against tables of the crystals' lattices, energies of formation and HSE06 band edges. Those tables and the comparison with measurements were made beforehand, with older builds of the DFT code. A barrier joins r²SCAN's Fermi level to the bulk's HSE06 band edges through the electrostatic potential in that middle. It and the interface energy are means of the cell's two interfaces. The interface energy is against the bulk semiconductor and the strained contact, whose strain energy is r²SCAN's, at the chemical potentials given, which are in the middle of any range that is left free, and against the pure element for any added atoms. What any stress in that crystal adds to their difference is taken out. The comparison with measurements doesn't test that strain energy. The interface energy with no reservoir has each cell at the potentials that favour it least, of those that the two crystals allow. A relaxation has settled once its forces are under 0.12 eV/Å and the next step promises under 0.03 eV, or once they are under 0.35 eV/Å and two steps have gained under 0.03 eV.", "check_against_measurements": {"summary": "This method failed its comparison with measurements on such contacts. Against published electron barriers of 28 contacts on ZnO and β-Ga₂O₃, it was 0.57 eV off (root mean square), and 0.28 eV too low on average. The difference between two contacts was 0.75 eV off, which is worse than the 0.25 eV of predicting none, as it makes barriers vary with the metal far more than measured ones do. Compounds and interface energies are unchecked. That comparison came before the search was made to favour stoichiometric faces, and a rerun of most of its cases was still worse than predicting none. The calculated gaps of ZnO and β-Ga₂O₃ are only 2.50 and 4.19 eV, against a measured 3.35 (as quoted in Allen's thesis, University of Canterbury, 2008) and 4.88 (as quoted by Mock et al., Physical Review B 96, 245205, 2017), so hole barriers are probably too low. So these values are this method's, and aren't known to be a real contact's.", "properties": {}}, "notes": ["the 4f electrons of Ho are held in the core, as for a trivalent atom", "every interface is clean and at 0 K; the search lets the outer 3 to 4 Å of each crystal mix, which for a reactive metal can take up most or all of the contact, as that may be only 11 Å thick", "the search is short and can miss the lowest arrangement, and the barriers have no image lowering or band bending", "the k-mesh is shifted to leave out the zone's centre, so states at a band's very edge aren't sampled; a negative barrier means that the Fermi level lies in the band, and its size is rough", "the learned potential was given Y in place of Ho", "in choosing the cells, any more or less O than a stoichiometric face has was priced at whichever end of the semiconductor's range of chemical potentials favours it least"], "caution": "Some of these results are doubtful; see the notes after them.", "electron_barrier_eV": -0.03, "hole_barrier_eV": 4.21, "hse06_band_gap_eV": 4.19, "interface_energy_J_per_m2": -6.11, "interface_energy_with_no_reservoir_J_per_m2": -4.18, "values_are": "means over the cells", "cells_without_a_result": 0, "barrier_standard_error_eV": 0.21, "barrier_standard_error_is": "from the difference between a cell's two interfaces", "chemical_potentials_against_the_elements_eV": {"Ga": -2.61, "O": -1.74, "Ho": 0.0}, "cells": [{"contact_face": "(0001)", "contact_strains_percent": [1.2, -6.7], "area_angstrom2": 74.5, "formula": "Ga64Ho42O106", "electron_barrier_eV": 0.06, "hole_barrier_eV": 4.12, "interface_energy_J_per_m2": -6.15, "rough_electron_barriers_at_the_semiconductors_upper_and_lower_faces_from_the_field_in_its_middle_eV": [-0.35, 0.48], "k_mesh": [4, 2, 1], "largest_force_eV_per_angstrom": 0.214, "relaxation_settled": true, "thickest_mixed_layer_angstrom": 6.0, "contact_atoms": 42, "contact_atoms_over_3.6_angstrom_from_the_semiconductors": 13, "structure_from_the_learned_potential": {"lattice_angstrom": [[-1.519, 6.128, 0.0], [-12.153, 0.0, 0.0], [-1.548, 0.757, 40.372]], "species": ["O", "Ho", "Ho", "Ho", "Ho", "Ho", "Ho", "Ho", "O", "O", "O", "O", "O", "O", "Ho", "Ho", "Ho", "Ho", "Ho", "Ho", "O", "O", "O", "Ga", "Ga", "O", "Ho", "Ga", "O", "Ga", "Ga", "Ga", "Ga", "Ga", "O", "O", "O", "O", "O", "O", "O", "O", "Ga", "Ga", "Ga", "Ga", "O", "O", "O", "O", "Ga", "Ga", "Ga", "Ga", "O", "O", "O", "O", "O", "O", "O", "O", "Ga", "Ga", "Ga", "Ga", "O", "O", "O", "O", "Ga", "Ga", "Ga", "Ga", "O", "O", "O", "O", "O", "O", "O", "O", "Ga", "Ga", "Ga", "Ga", "O", "O", "O", "O", "Ga", "Ga", "Ga", "Ga", "O", "O", "O", "O", "O", "O", "O", "O", "Ga", "Ga", "Ga", "Ga", "O", "O", "O", "O", "Ga", "Ga", "Ga", "Ga", "O", "O", "O", "O", "O", "O", "O", "O", "Ga", "Ga", "Ga", "Ga", "O", "O", "O", "O", "Ga", "Ga", "Ga", "Ga", "O", "O", "O", "O", "O", "O", "O", "O", "Ga", "Ga", "Ga", "Ga", "O", "O", "O", "O", "Ga", "Ga", "Ga", "Ga", "O", "O", "O", "O", "O", "O", "O", "O", "Ga", "Ga", "Ga", "Ga", "O", "Ga", "O", "Ga", "O", "Ga", "Ga", "O", "O", "O", "O", "O", "O", "Ho", "Ho", "Ho", "Ho", "Ho", "Ho", "Ho", "O", "O", "O", "O", "O", "Ho", "Ho", "Ho", "Ho", "Ho", "Ho", "Ho", "Ho", "Ho", "Ho", "Ho", "Ho", "Ho", "Ho", "Ho", "Ho", "Ho", "Ho", "Ho", "Ho", "Ho"], "cartesian_positions_angstrom": [[-4.53, 0.086, -16.314], [-8.223, 1.246, -16.225], [-10.634, 3.938, -15.888], [-7.384, 4.61, -15.845], [-3.985, 5.852, -15.627], [-1.664, 3.021, -15.63], [-11.204, 0.392, -15.53], [-4.967, 2.061, -15.27], [-0.976, 1.101, -14.491], [-6.523, 3.375, -14.178], [-12.275, 4.066, -14.259], [-3.532, 3.851, -14.129], [-3.875, 0.668, -13.862], [-10.847, 0.476, -13.118], [-1.821, 5.082, -12.985], [-5.424, 4.825, -12.839], [-10.385, 5.77, -12.672], [-11.92, 2.333, -12.668], [-8.114, 2.927, -12.466], [-3.216, 2.037, -12.252], [-7.325, 0.97, -11.996], [-10.246, 3.703, -11.983], [-7.184, 4.706, -11.609], [-3.555, 5.915, -11.041], [-1.579, 3.488, -10.358], [-11.88, 2.269, -10.273], [-6.014, 0.292, -10.167], [-4.55, 3.389, -10.175], [-8.76, 2.505, -10.16], [-10.387, 3.325, -10.06], [-9.214, 0.347, -9.628], [-12.218, 0.409, -9.515], [-7.035, 3.066, -9.535], [-3.014, 1.243, -9.313], [-1.441, 4.588, -8.802], [-7.55, 4.672, -8.764], [-10.586, 4.559, -8.747], [-4.547, 4.53, -8.697], [-7.636, 0.603, -8.3], [-10.666, 0.603, -8.225], [-4.516, 0.697, -8.198], [-1.482, 0.67, -8.111], [-3.053, 4.798, -7.462], [-6.04, 4.93, -7.422], [-9.081, 4.837, -7.424], [-12.145, 4.79, -7.418], [-6.165, 2.895, -7.209], [-3.024, 2.846, -7.215], [-9.098, 2.875, -7.196], [-12.121, 2.886, -7.158], [-7.632, 1.812, -6.825], [-10.613, 1.903, -6.816], [-4.613, 1.973, -6.807], [-1.481, 1.954, -6.737], [-1.529, 5.165, -6.294], [-10.624, 5.228, -6.282], [-7.586, 5.266, -6.27], [-4.539, 5.213, -6.257], [-10.633, 1.462, -5.052], [-7.6, 1.456, -5.046], [-4.565, 1.506, -5.055], [-1.516, 1.462, -5.01], [-1.519, 4.751, -4.484], [-10.634, 4.751, -4.484], [-7.596, 4.751, -4.484], [-4.557, 4.751, -4.484], [-12.153, 3.757, -4.196], [-9.115, 3.757, -4.196], [-6.076, 3.757, -4.196], [-3.038, 3.757, -4.196], [-12.153, 1.848, -3.866], [-9.115, 1.848, -3.866], [-6.076, 1.848, -3.866], [-3.038, 1.848, -3.866], [-1.519, 6.085, -3.178], [-10.634, 6.085, -3.178], [-7.596, 6.085, -3.178], [-4.557, 6.085, -3.178], [-10.634, 2.013, -2.462], [-7.596, 2.013, -2.462], [-4.557, 2.013, -2.462], [-1.519, 2.013, -2.462], [-10.634, 0.123, -1.775], [-7.596, 0.123, -1.775], [-4.557, 0.123, -1.775], [-1.519, 0.123, -1.775], [-12.153, 4.341, -1.445], [-9.115, 4.341, -1.445], [-6.076, 4.341, -1.445], [-3.038, 4.341, -1.445], [-10.634, 3.348, -1.156], [-7.596, 3.348, -1.156], [-4.557, 3.348, -1.156], [-1.519, 3.348, -1.156], [-12.153, 0.476, -0.616], [-9.115, 0.476, -0.616], [-6.076, 0.476, -0.616], [-3.038, 0.476, -0.616], [-10.634, 2.88, 0.616], [-7.596, 2.88, 0.616], [-4.557, 2.88, 0.616], [-1.519, 2.88, 0.616], [-12.153, 0.008, 1.156], [-9.115, 0.008, 1.156], [-6.076, 0.008, 1.156], [-3.038, 0.008, 1.156], [-12.153, 5.143, 1.445], [-9.115, 5.143, 1.445], [-6.076, 5.143, 1.445], [-3.038, 5.143, 1.445], [-12.153, 3.233, 1.775], [-9.115, 3.233, 1.775], [-6.076, 3.233, 1.775], [-3.038, 3.233, 1.775], [-12.153, 1.343, 2.462], [-9.115, 1.343, 2.462], [-6.076, 1.343, 2.462], [-3.038, 1.343, 2.462], [-10.634, 3.399, 3.178], [-7.596, 3.399, 3.178], [-4.557, 3.399, 3.178], [-1.519, 3.399, 3.178], [-10.634, 1.509, 3.866], [-7.596, 1.509, 3.866], [-4.557, 1.509, 3.866], [-1.519, 1.509, 3.866], [-12.153, 5.727, 4.196], [-9.115, 5.727, 4.196], [-6.076, 5.727, 4.196], [-3.038, 5.727, 4.196], [-10.634, 4.734, 4.484], [-7.596, 4.734, 4.484], [-4.557, 4.734, 4.484], [-1.519, 4.734, 4.484], [-12.162, 1.882, 5.064], [-9.118, 1.866, 5.07], [-6.07, 1.882, 5.061], [-3.033, 1.896, 5.069], [-10.634, 4.242, 6.259], [-7.599, 4.259, 6.264], [-4.552, 4.267, 6.3], [-1.517, 4.269, 6.307], [-6.079, 1.399, 6.799], [-12.146, 1.443, 6.816], [-9.129, 1.437, 6.83], [-3.025, 1.411, 6.806], [-4.54, 0.444, 7.186], [-1.509, 0.446, 7.212], [-10.653, 0.452, 7.212], [-7.603, 0.457, 7.225], [-12.122, 4.657, 7.395], [-9.117, 4.633, 7.382], [-3.03, 4.655, 7.414], [-6.1, 4.64, 7.394], [-9.126, 2.765, 8.201], [-6.086, 2.715, 8.197], [-12.13, 2.754, 8.219], [-3.015, 2.703, 8.282], [-10.639, 4.89, 8.727], [-7.542, 4.814, 8.76], [-4.523, 4.751, 8.85], [-1.506, 4.763, 8.899], [-4.615, 2.84, 9.414], [-1.439, 2.89, 9.494], [-7.695, 2.986, 9.627], [-10.601, 3.094, 9.668], [-1.404, 1.011, 9.93], [-2.993, 0.019, 10.018], [-4.59, 0.983, 9.943], [-8.743, 0.13, 9.941], [-10.428, 1.04, 10.052], [-7.815, 6.203, 9.973], [-11.969, 0.047, 10.053], [-4.661, 3.176, 11.268], [-1.589, 3.136, 11.41], [-7.352, 5.573, 11.697], [-4.443, 5.962, 11.858], [-1.535, 5.739, 11.883], [-10.577, 5.947, 11.858], [-9.629, 1.936, 12.372], [-4.588, 1.177, 12.491], [-6.571, 3.696, 12.445], [-3.211, 4.223, 12.651], [-12.027, 4.379, 12.373], [-1.2, 1.298, 12.683], [-8.942, 5.787, 13.28], [-11.531, 2.412, 13.297], [-8.61, 3.627, 13.286], [-4.854, 3.031, 13.964], [-3.458, 5.89, 14.357], [-8.378, 1.275, 14.496], [-5.204, 4.704, 15.514], [-8.559, 3.384, 15.58], [-2.862, 1.888, 15.582], [-6.082, 1.304, 15.68], [-11.8, 2.801, 15.559], [-1.934, 5.342, 15.832], [-9.374, 0.021, 15.999], [-3.367, 3.851, 18.58], [-0.926, 1.202, 18.601], [-12.231, 4.616, 18.797], [-6.541, 2.966, 18.577], [-4.162, 0.383, 18.617], [-9.841, 2.103, 18.634], [-8.874, 5.608, 18.61], [-2.802, 1.9, 21.539], [-1.997, 5.37, 21.681], [-11.745, 2.668, 21.619], [-6.08, 1.104, 21.849], [-5.228, 4.501, 21.628], [-9.322, 0.034, 21.469], [-8.46, 3.603, 21.478]]}, "structure_relaxed_in_r2scan": {"lattice_angstrom": [[-1.519, 6.128, 0.0], [-12.153, 0.0, 0.0], [-0.748, 0.678, 40.027]], "species": ["O", "Ho", "Ho", "Ho", "Ho", "Ho", "Ho", "Ho", "O", "O", "O", "O", "O", "O", "Ho", "Ho", "Ho", "Ho", "Ho", "Ho", "O", "O", "O", "Ga", "Ga", "O", "Ho", "Ga", "O", "Ga", "Ga", "Ga", "Ga", "Ga", "O", "O", "O", "O", "O", "O", "O", "O", "Ga", "Ga", "Ga", "Ga", "O", "O", "O", "O", "Ga", "Ga", "Ga", "Ga", "O", "O", "O", "O", "O", "O", "O", "O", "Ga", "Ga", "Ga", "Ga", "O", "O", "O", "O", "Ga", "Ga", "Ga", "Ga", "O", "O", "O", "O", "O", "O", "O", "O", "Ga", "Ga", "Ga", "Ga", "O", "O", "O", "O", "Ga", "Ga", "Ga", "Ga", "O", "O", "O", "O", "O", "O", "O", "O", "Ga", "Ga", "Ga", "Ga", "O", "O", "O", "O", "Ga", "Ga", "Ga", "Ga", "O", "O", "O", "O", "O", "O", "O", "O", "Ga", "Ga", "Ga", "Ga", "O", "O", "O", "O", "Ga", "Ga", "Ga", "Ga", "O", "O", "O", "O", "O", "O", "O", "O", "Ga", "Ga", "Ga", "Ga", "O", "O", "O", "O", "Ga", "Ga", "Ga", "Ga", "O", "O", "O", "O", "O", "O", "O", "O", "Ga", "Ga", "Ga", "Ga", "O", "Ga", "O", "Ga", "O", "Ga", "Ga", "O", "O", "O", "O", "O", "O", "Ho", "Ho", "Ho", "Ho", "Ho", "Ho", "Ho", "O", "O", "O", "O", "O", "Ho", "Ho", "Ho", "Ho", "Ho", "Ho", "Ho", "Ho", "Ho", "Ho", "Ho", "Ho", "Ho", "Ho", "Ho", "Ho", "Ho", "Ho", "Ho", "Ho", "Ho"], "cartesian_positions_angstrom": [[-4.975, 0.216, -16.146], [-8.219, 1.229, -16.394], [-10.834, 3.994, -15.851], [-7.563, 4.566, -15.649], [-4.277, 5.921, -15.698], [-1.776, 2.885, -15.722], [-11.282, 0.68, -15.688], [-5.031, 2.14, -15.012], [-1.064, 0.812, -14.63], [-6.47, 3.579, -14.031], [-12.283, 3.588, -14.185], [-3.464, 3.648, -14.04], [-3.874, 0.62, -13.774], [-10.76, 0.438, -13.361], [-1.777, 5.056, -13.39], [-5.38, 4.882, -12.604], [-10.302, 5.784, -12.801], [-11.878, 2.195, -12.54], [-8.13, 2.996, -12.444], [-3.198, 2.092, -12.254], [-7.341, 1.029, -12.091], [-10.274, 3.739, -11.994], [-7.2, 4.716, -11.47], [-3.048, 6.085, -11.223], [-1.573, 3.462, -10.37], [-11.905, 2.425, -10.223], [-6.136, 0.363, -10.134], [-4.445, 3.366, -10.153], [-8.794, 2.541, -10.173], [-10.384, 3.442, -10.082], [-9.178, 0.4, -9.589], [-12.214, 0.454, -9.397], [-7.043, 3.171, -9.65], [-3.113, 1.021, -9.555], [-1.437, 4.588, -8.78], [-7.571, 4.704, -8.74], [-10.591, 4.586, -8.69], [-4.56, 4.516, -8.674], [-7.66, 0.627, -8.223], [-10.647, 0.637, -8.212], [-4.51, 0.68, -8.175], [-1.512, 0.642, -8.08], [-3.064, 4.819, -7.455], [-6.035, 4.934, -7.428], [-9.081, 4.869, -7.41], [-12.156, 4.763, -7.419], [-6.132, 2.936, -7.095], [-3.03, 2.908, -7.093], [-9.098, 2.908, -7.126], [-12.136, 2.871, -7.096], [-7.606, 1.875, -6.813], [-10.607, 1.918, -6.805], [-4.588, 1.969, -6.818], [-1.521, 1.934, -6.754], [-1.516, 5.196, -6.271], [-10.641, 5.228, -6.256], [-7.587, 5.27, -6.242], [-4.545, 5.249, -6.23], [-10.629, 1.485, -5.024], [-7.603, 1.478, -5.019], [-4.562, 1.514, -5.03], [-1.514, 1.484, -4.991], [-1.519, 4.751, -4.484], [-10.634, 4.751, -4.484], [-7.596, 4.751, -4.484], [-4.557, 4.751, -4.484], [-12.153, 3.757, -4.196], [-9.115, 3.757, -4.196], [-6.076, 3.757, -4.196], [-3.038, 3.757, -4.196], [-12.153, 1.848, -3.866], [-9.115, 1.848, -3.866], [-6.076, 1.848, -3.866], [-3.038, 1.848, -3.866], [-1.519, 6.085, -3.178], [-10.634, 6.085, -3.178], [-7.596, 6.085, -3.178], [-4.557, 6.085, -3.178], [-10.634, 2.013, -2.462], [-7.596, 2.013, -2.462], [-4.557, 2.013, -2.462], [-1.519, 2.013, -2.462], [-10.634, 0.123, -1.775], [-7.596, 0.123, -1.775], [-4.557, 0.123, -1.775], [-1.519, 0.123, -1.775], [-12.153, 4.341, -1.445], [-9.115, 4.341, -1.445], [-6.076, 4.341, -1.445], [-3.038, 4.341, -1.445], [-10.634, 3.348, -1.156], [-7.596, 3.348, -1.156], [-4.557, 3.348, -1.156], [-1.519, 3.348, -1.156], [-12.153, 0.476, -0.616], [-9.115, 0.476, -0.616], [-6.076, 0.476, -0.616], [-3.038, 0.476, -0.616], [-10.634, 2.88, 0.616], [-7.596, 2.88, 0.616], [-4.557, 2.88, 0.616], [-1.519, 2.88, 0.616], [-12.153, 0.008, 1.156], [-9.115, 0.008, 1.156], [-6.076, 0.008, 1.156], [-3.038, 0.008, 1.156], [-12.153, 5.143, 1.445], [-9.115, 5.143, 1.445], [-6.076, 5.143, 1.445], [-3.038, 5.143, 1.445], [-12.153, 3.233, 1.775], [-9.115, 3.233, 1.775], [-6.076, 3.233, 1.775], [-3.038, 3.233, 1.775], [-12.153, 1.343, 2.462], [-9.115, 1.343, 2.462], [-6.076, 1.343, 2.462], [-3.038, 1.343, 2.462], [-10.634, 3.399, 3.178], [-7.596, 3.399, 3.178], [-4.557, 3.399, 3.178], [-1.519, 3.399, 3.178], [-10.634, 1.509, 3.866], [-7.596, 1.509, 3.866], [-4.557, 1.509, 3.866], [-1.519, 1.509, 3.866], [-12.153, 5.727, 4.196], [-9.115, 5.727, 4.196], [-6.076, 5.727, 4.196], [-3.038, 5.727, 4.196], [-10.634, 4.734, 4.484], [-7.596, 4.734, 4.484], [-4.557, 4.734, 4.484], [-1.519, 4.734, 4.484], [-12.156, 1.836, 5.025], [-9.116, 1.834, 5.042], [-6.076, 1.856, 5.035], [-3.033, 1.863, 5.04], [-10.612, 4.259, 6.234], [-7.587, 4.256, 6.243], [-4.559, 4.267, 6.268], [-1.539, 4.298, 6.264], [-6.076, 1.391, 6.806], [-12.166, 1.377, 6.803], [-9.134, 1.395, 6.831], [-3.027, 1.4, 6.815], [-4.549, 0.409, 7.136], [-1.53, 0.383, 7.188], [-10.648, 0.386, 7.185], [-7.592, 0.41, 7.173], [-12.123, 4.567, 7.38], [-9.11, 4.576, 7.392], [-3.02, 4.574, 7.435], [-6.087, 4.615, 7.395], [-9.033, 2.743, 8.094], [-6.036, 2.723, 8.138], [-12.21, 2.758, 7.995], [-3.112, 2.724, 8.137], [-10.621, 4.849, 8.775], [-7.533, 4.796, 8.775], [-4.515, 4.791, 8.848], [-1.486, 4.748, 8.924], [-4.57, 2.853, 9.369], [-0.869, 3.016, 9.776], [-7.79, 2.996, 9.643], [-10.491, 3.266, 10.02], [-1.292, 1.089, 9.962], [-2.898, 0.104, 9.96], [-4.557, 0.987, 9.936], [-8.689, 0.133, 9.976], [-10.342, 1.084, 10.081], [-7.782, 6.174, 10.023], [-11.881, 0.067, 10.029], [-4.655, 3.188, 11.239], [-1.742, 3.067, 11.623], [-7.226, 5.503, 11.704], [-4.356, 5.986, 11.803], [-1.467, 5.72, 11.863], [-10.589, 5.907, 11.9], [-9.545, 1.894, 12.431], [-4.528, 1.197, 12.391], [-6.48, 3.644, 12.517], [-3.227, 4.243, 12.67], [-12.043, 4.34, 12.465], [-1.155, 1.252, 12.65], [-8.888, 5.742, 13.215], [-11.458, 2.34, 13.306], [-8.519, 3.603, 13.291], [-4.743, 3.052, 13.952], [-3.422, 5.926, 14.346], [-8.483, 1.21, 14.428], [-5.24, 4.692, 15.591], [-8.504, 3.347, 15.498], [-2.756, 1.78, 15.622], [-6.029, 1.332, 15.54], [-11.723, 2.802, 15.497], [-1.897, 5.283, 15.745], [-9.31, 0.01, 16.009], [-3.166, 3.924, 18.506], [-0.659, 1.229, 18.369], [-12.043, 4.647, 18.709], [-6.314, 2.882, 18.513], [-3.975, 0.413, 18.61], [-9.614, 2.163, 18.603], [-8.575, 5.546, 18.324], [-2.441, 1.943, 21.214], [-1.684, 5.492, 21.492], [-11.402, 2.747, 21.371], [-5.791, 1.16, 21.706], [-4.895, 4.446, 21.483], [-8.926, 0.031, 21.106], [-8.101, 3.774, 21.22]]}}, {"contact_face": "(0001)", "contact_strains_percent": [5.3, -5.8], "area_angstrom2": 55.9, "formula": "Ga48Ho26O80", "electron_barrier_eV": -0.12, "hole_barrier_eV": 4.3, "interface_energy_J_per_m2": -6.08, "k_mesh": [4, 4, 1], "largest_force_eV_per_angstrom": 0.097, "relaxation_settled": true, "thickest_mixed_layer_angstrom": 4.2, "contact_atoms": 26, "contact_atoms_over_3.6_angstrom_from_the_semiconductors": 7, "structure_from_the_learned_potential": {"lattice_angstrom": [[-1.519, 6.128, 0.0], [-9.115, 0.0, 0.0], [3.807, 0.204, 38.205]], "species": ["Ho", "Ho", "Ho", "Ho", "Ho", "O", "O", "O", "O", "Ho", "Ho", "Ho", "Ho", "O", "Ho", "O", "O", "Ga", "Ga", "O", "O", "Ho", "Ga", "O", "Ga", "Ga", "Ga", "O", "O", "O", "O", "O", "O", "Ga", "O", "Ga", "Ga", "O", "O", "Ga", "Ga", "Ga", "O", "O", "O", "O", "O", "O", "Ga", "Ga", "Ga", "O", "O", "O", "Ga", "Ga", "Ga", "O", "O", "O", "O", "O", "O", "Ga", "Ga", "Ga", "O", "O", "O", "Ga", "Ga", "Ga", "O", "O", "O", "O", "O", "O", "Ga", "Ga", "Ga", "O", "O", "O", "Ga", "Ga", "Ga", "O", "O", "O", "O", "O", "O", "Ga", "Ga", "Ga", "O", "O", "O", "Ga", "Ga", "Ga", "O", "O", "O", "O", "O", "O", "Ga", "Ga", "Ga", "O", "O", "O", "Ga", "Ga", "Ga", "O", "O", "O", "O", "O", "O", "Ga", "Ga", "Ga", "O", "Ga", "O", "O", "Ga", "Ga", "O", "O", "O", "O", "Ho", "Ho", "Ho", "Ho", "Ho", "O", "O", "O", "Ho", "Ho", "Ho", "Ho", "Ho", "Ho", "Ho", "Ho", "Ho", "Ho"], "cartesian_positions_angstrom": [[-5.221, 5.33, -17.121], [-2.748, 3.013, -16.83], [-0.245, 0.455, -16.822], [-5.98, 1.511, -16.481], [-8.376, 4.029, -16.37], [-0.382, 0.513, -14.682], [-2.657, 3.102, -14.651], [-6.133, 1.637, -14.312], [-8.766, 3.913, -14.239], [-2.412, 0.939, -14.144], [-4.795, 3.41, -13.839], [-1.536, 4.813, -13.406], [-7.282, 5.832, -13.056], [-3.901, 5.234, -13.004], [-8.067, 2.23, -12.786], [-6.517, 3.798, -12.556], [-7.719, 0.114, -12.543], [-3.379, 2.119, -11.413], [-1.514, 0.368, -11.391], [-9.345, 3.293, -11.029], [-6.743, 5.989, -10.919], [-5.836, 3.982, -10.472], [-2.003, 4.102, -10.482], [-7.005, 2.093, -10.219], [-6.188, 0.501, -9.475], [-8.501, 2.969, -9.434], [-3.022, 0.589, -9.279], [-7.609, 4.567, -8.889], [-4.638, 4.794, -8.832], [-1.508, 4.458, -8.751], [-4.657, 0.685, -8.18], [-7.494, 0.564, -8.108], [-1.597, 0.615, -8.062], [-3.023, 4.865, -7.505], [-9.026, 2.799, -7.513], [-9.181, 4.922, -7.461], [-6.082, 4.86, -7.371], [-6.085, 2.922, -7.259], [-3.055, 2.926, -7.226], [-1.523, 1.971, -6.85], [-7.529, 1.865, -6.806], [-4.562, 2.003, -6.802], [-1.52, 5.152, -6.273], [-7.631, 5.126, -6.29], [-4.562, 5.176, -6.27], [-7.602, 1.496, -5.053], [-4.567, 1.482, -5.062], [-1.492, 1.558, -5.082], [-1.519, 4.751, -4.484], [-7.596, 4.751, -4.484], [-4.557, 4.751, -4.484], [-9.115, 3.757, -4.196], [-6.076, 3.757, -4.196], [-3.038, 3.757, -4.196], [-9.115, 1.848, -3.866], [-6.076, 1.848, -3.866], [-3.038, 1.848, -3.866], [-1.519, 6.085, -3.178], [-7.596, 6.085, -3.178], [-4.557, 6.085, -3.178], [-7.596, 2.013, -2.462], [-4.557, 2.013, -2.462], [-1.519, 2.013, -2.462], [-7.596, 0.123, -1.775], [-4.557, 0.123, -1.775], [-1.519, 0.123, -1.775], [-9.115, 4.341, -1.445], [-6.076, 4.341, -1.445], [-3.038, 4.341, -1.445], [-7.596, 3.348, -1.156], [-4.557, 3.348, -1.156], [-1.519, 3.348, -1.156], [-9.115, 0.476, -0.616], [-6.076, 0.476, -0.616], [-3.038, 0.476, -0.616], [-7.596, 2.88, 0.616], [-4.557, 2.88, 0.616], [-1.519, 2.88, 0.616], [-9.115, 0.008, 1.156], [-6.076, 0.008, 1.156], [-3.038, 0.008, 1.156], [-9.115, 5.143, 1.445], [-6.076, 5.143, 1.445], [-3.038, 5.143, 1.445], [-9.115, 3.233, 1.775], [-6.076, 3.233, 1.775], [-3.038, 3.233, 1.775], [-9.115, 1.343, 2.462], [-6.076, 1.343, 2.462], [-3.038, 1.343, 2.462], [-7.596, 3.399, 3.178], [-4.557, 3.399, 3.178], [-1.519, 3.399, 3.178], [-7.596, 1.509, 3.866], [-4.557, 1.509, 3.866], [-1.519, 1.509, 3.866], [-9.115, 5.727, 4.196], [-6.076, 5.727, 4.196], [-3.038, 5.727, 4.196], [-7.596, 4.734, 4.484], [-4.557, 4.734, 4.484], [-1.519, 4.734, 4.484], [-9.111, 1.885, 5.047], [-6.08, 1.87, 5.074], [-3.04, 1.872, 5.042], [-7.593, 4.3, 6.302], [-4.59, 4.318, 6.296], [-1.488, 4.268, 6.264], [-3.038, 1.334, 6.763], [-9.102, 1.424, 6.794], [-6.105, 1.417, 6.835], [-1.496, 0.413, 7.137], [-7.61, 0.427, 7.216], [-4.58, 0.46, 7.233], [-3.019, 4.644, 7.329], [-9.105, 4.631, 7.442], [-6.114, 4.675, 7.474], [-3.014, 2.746, 8.024], [-9.126, 2.715, 8.17], [-6.137, 2.747, 8.212], [-1.544, 4.737, 8.814], [-4.652, 4.793, 8.871], [-7.635, 4.782, 8.929], [-4.463, 2.922, 9.247], [-1.564, 2.822, 9.448], [-7.641, 2.915, 9.61], [-1.718, 0.956, 9.821], [-1.695, 6.137, 9.964], [-4.664, 1.216, 9.987], [-7.71, 0.988, 10.011], [-4.763, 6.029, 10.376], [-7.641, 6.06, 10.383], [-3.032, 3.26, 10.732], [-9.204, 3.004, 10.837], [-6.483, 2.986, 11.319], [-1.684, 5.752, 11.822], [-4.466, 2.263, 12.203], [-1.342, 3.648, 12.415], [-7.827, 1.311, 12.436], [-6.71, 4.679, 12.744], [-3.504, 6.112, 13.053], [-2.563, 2.075, 13.344], [-4.605, 4.225, 13.369], [-9.265, 1.262, 14.25], [-8.133, 2.998, 15.551], [-2.175, 2.009, 15.587], [-4.743, 4.198, 15.611], [-10.327, 5.691, 15.676], [-5.496, 0.65, 15.778], [-0.995, 3.422, 18.532], [-7.626, 1.061, 18.472], [-6.772, 4.671, 18.541], [-4.265, 2.338, 18.673], [-3.484, 5.957, 18.444]]}, "structure_relaxed_in_r2scan": {"lattice_angstrom": [[-1.519, 6.128, 0.0], [-9.115, 0.0, 0.0], [3.782, 0.176, 37.897]], "species": ["Ho", "Ho", "Ho", "Ho", "Ho", "O", "O", "O", "O", "Ho", "Ho", "Ho", "Ho", "O", "Ho", "O", "O", "Ga", "Ga", "O", "O", "Ho", "Ga", "O", "Ga", "Ga", "Ga", "O", "O", "O", "O", "O", "O", "Ga", "O", "Ga", "Ga", "O", "O", "Ga", "Ga", "Ga", "O", "O", "O", "O", "O", "O", "Ga", "Ga", "Ga", "O", "O", "O", "Ga", "Ga", "Ga", "O", "O", "O", "O", "O", "O", "Ga", "Ga", "Ga", "O", "O", "O", "Ga", "Ga", "Ga", "O", "O", "O", "O", "O", "O", "Ga", "Ga", "Ga", "O", "O", "O", "Ga", "Ga", "Ga", "O", "O", "O", "O", "O", "O", "Ga", "Ga", "Ga", "O", "O", "O", "Ga", "Ga", "Ga", "O", "O", "O", "O", "O", "O", "Ga", "Ga", "Ga", "O", "O", "O", "Ga", "Ga", "Ga", "O", "O", "O", "O", "O", "O", "Ga", "Ga", "Ga", "O", "Ga", "O", "O", "Ga", "Ga", "O", "O", "O", "O", "Ho", "Ho", "Ho", "Ho", "Ho", "O", "O", "O", "Ho", "Ho", "Ho", "Ho", "Ho", "Ho", "Ho", "Ho", "Ho", "Ho"], "cartesian_positions_angstrom": [[-5.195, 5.426, -17.076], [-2.691, 3.117, -16.719], [-0.159, 0.512, -16.78], [-5.935, 1.571, -16.319], [-8.32, 4.13, -16.316], [-0.442, 0.741, -14.697], [-2.631, 3.125, -14.574], [-6.23, 1.716, -14.19], [-8.68, 4.077, -14.192], [-2.51, 0.964, -14.14], [-4.77, 3.463, -13.793], [-1.543, 4.936, -13.667], [-7.444, 5.833, -13.039], [-3.732, 5.239, -13.016], [-8.054, 2.32, -12.891], [-6.475, 3.86, -12.516], [-7.896, 0.192, -12.515], [-3.263, 2.064, -11.421], [-1.49, 0.15, -11.414], [-9.242, 3.33, -11.022], [-6.886, 5.986, -10.906], [-5.894, 4.069, -10.458], [-1.922, 4.071, -10.54], [-6.929, 2.167, -10.089], [-6.193, 0.547, -9.435], [-8.483, 2.982, -9.41], [-3.012, 0.64, -9.31], [-7.596, 4.579, -8.821], [-4.647, 4.794, -8.803], [-1.497, 4.449, -8.737], [-4.666, 0.688, -8.141], [-7.502, 0.567, -8.072], [-1.606, 0.623, -8.053], [-3.028, 4.872, -7.544], [-9.018, 2.795, -7.486], [-9.192, 4.927, -7.46], [-6.082, 4.876, -7.372], [-6.083, 2.941, -7.152], [-3.05, 2.946, -7.155], [-1.518, 1.975, -6.857], [-7.527, 1.87, -6.79], [-4.556, 2.001, -6.797], [-1.528, 5.168, -6.256], [-7.637, 5.143, -6.263], [-4.568, 5.2, -6.246], [-7.603, 1.504, -5.024], [-4.564, 1.497, -5.033], [-1.491, 1.575, -5.063], [-1.519, 4.751, -4.484], [-7.596, 4.751, -4.484], [-4.557, 4.751, -4.484], [-9.115, 3.757, -4.196], [-6.076, 3.757, -4.196], [-3.038, 3.757, -4.196], [-9.115, 1.848, -3.866], [-6.076, 1.848, -3.866], [-3.038, 1.848, -3.866], [-1.519, 6.085, -3.178], [-7.596, 6.085, -3.178], [-4.557, 6.085, -3.178], [-7.596, 2.013, -2.462], [-4.557, 2.013, -2.462], [-1.519, 2.013, -2.462], [-7.596, 0.123, -1.775], [-4.557, 0.123, -1.775], [-1.519, 0.123, -1.775], [-9.115, 4.341, -1.445], [-6.076, 4.341, -1.445], [-3.038, 4.341, -1.445], [-7.596, 3.348, -1.156], [-4.557, 3.348, -1.156], [-1.519, 3.348, -1.156], [-9.115, 0.476, -0.616], [-6.076, 0.476, -0.616], [-3.038, 0.476, -0.616], [-7.596, 2.88, 0.616], [-4.557, 2.88, 0.616], [-1.519, 2.88, 0.616], [-9.115, 0.008, 1.156], [-6.076, 0.008, 1.156], [-3.038, 0.008, 1.156], [-9.115, 5.143, 1.445], [-6.076, 5.143, 1.445], [-3.038, 5.143, 1.445], [-9.115, 3.233, 1.775], [-6.076, 3.233, 1.775], [-3.038, 3.233, 1.775], [-9.115, 1.343, 2.462], [-6.076, 1.343, 2.462], [-3.038, 1.343, 2.462], [-7.596, 3.399, 3.178], [-4.557, 3.399, 3.178], [-1.519, 3.399, 3.178], [-7.596, 1.509, 3.866], [-4.557, 1.509, 3.866], [-1.519, 1.509, 3.866], [-9.115, 5.727, 4.196], [-6.076, 5.727, 4.196], [-3.038, 5.727, 4.196], [-7.596, 4.734, 4.484], [-4.557, 4.734, 4.484], [-1.519, 4.734, 4.484], [-9.111, 1.87, 5.019], [-6.079, 1.853, 5.046], [-3.041, 1.858, 5.015], [-7.592, 4.269, 6.266], [-4.583, 4.283, 6.259], [-1.497, 4.26, 6.243], [-3.038, 1.336, 6.764], [-9.104, 1.41, 6.789], [-6.099, 1.406, 6.833], [-1.5, 0.394, 7.054], [-7.606, 0.406, 7.139], [-4.576, 0.427, 7.149], [-3.029, 4.633, 7.354], [-9.102, 4.605, 7.44], [-6.107, 4.642, 7.463], [-3.014, 2.736, 7.994], [-9.132, 2.71, 8.119], [-6.108, 2.736, 8.168], [-1.532, 4.746, 8.778], [-4.609, 4.786, 8.805], [-7.624, 4.767, 8.86], [-4.438, 2.926, 9.27], [-1.544, 2.813, 9.464], [-7.606, 2.926, 9.634], [-1.686, 0.94, 9.762], [-1.656, 6.142, 9.958], [-4.638, 1.21, 9.968], [-7.677, 0.996, 9.97], [-4.734, 6.018, 10.374], [-7.602, 6.058, 10.359], [-3.03, 3.262, 10.672], [-9.2, 3.008, 10.783], [-6.416, 3.013, 11.216], [-1.652, 5.752, 11.792], [-4.414, 2.292, 12.197], [-1.228, 3.7, 12.452], [-7.782, 1.328, 12.422], [-6.658, 4.694, 12.727], [-3.437, 6.116, 13.07], [-2.474, 2.094, 13.214], [-4.585, 4.214, 13.299], [-9.193, 1.278, 14.178], [-8.159, 3.025, 15.403], [-2.23, 2.132, 15.452], [-4.741, 4.181, 15.494], [-10.392, 5.733, 15.677], [-5.482, 0.676, 15.68], [-1.057, 3.454, 18.355], [-7.662, 1.169, 18.368], [-6.888, 4.662, 18.28], [-4.297, 2.562, 18.527], [-3.665, 6.103, 18.295]]}}], "notes_on_the_results": {"notes": ["in cells 1 and 2 one or more of the contact's atoms have at least four O neighbours, as in their oxide, which the mixed layer's thickness can miss; the barrier is that of this reacted interface", "in cells 1 and 2 the two interfaces together hold much more O than the semiconductor's formula gives, as the search could add and remove atoms; a real contact with less O to draw on could have another barrier", "a thin film of so reactive a metal may not keep the strain whose energy is taken out of the interface energy, and that strain energy is worth about 0.1 J/m², or 2% of the interface energy", "at electron barriers under 0.31 eV the Fermi level is inside r²SCAN's own conduction band, whose electrons may hold the barrier up", "in all of its cells the two crystals have mixed, so the interface isn't abrupt: the barrier there is that of the mixed layer found, and not of the contact's own crystal and face, and the interface energy includes the heat of that reaction, as far as this thin cell and short search let it go", "the search could add or remove atoms at the chemical potentials given, as if from a reservoir, and the interface energy includes what that gained; had the two crystals been their only source, with pure elements left over, the same cells would give −4.18 J/m², or less if those elements reacted in turn", "the valence edge is the highest level on the k-mesh, without spin–orbit coupling, so the gap and the hole barrier may be a little over this method's converged values", "the bulk lattices, and any relaxation that isn't's, with its printed forces, are from older builds, which hold a lanthanide's 4f shell in the core by other PAW files: pslibrary's, with an added f projector"]}, "run_times": ["structure search with the learned potential PET-MAD, 3 runs (154 to 214 atoms): 595 to 1,196 s each on 16 vCPUs (AMD EPYC, Intel Xeon).", "r²SCAN relaxation, 2 runs (154 to 212 atoms): 332 to 1,158 s each on 16 vCPUs (AMD EPYC, Intel Xeon).", "r²SCAN single point of a contact's cell (212 atoms): 156 s on 32 vCPUs (Intel Xeon).", "r²SCAN single point of the bulk semiconductor in the DFT code (10 atoms): 6 s on 16 vCPUs (AMD EPYC).", "r²SCAN single points of the bulk references in the DFT code, 4 runs (2 to 10 atoms): 6 to 16 s each on 8 vCPUs (AMD EPYC, Intel Xeon).", "r²SCAN single point of a contact's cell (154 atoms): 237 s on 16 vCPUs (Intel Xeon).", "r²SCAN relaxation of the bulk contact, strained and unstrained, in the DFT code, 2 runs (2 atoms): 93 to 97 s each on 4 vCPUs (Intel Xeon)."]}